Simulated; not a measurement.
{"formula": "Ca12Ag6Sn", "space_group": "Im-3", "property": "plasma frequency and Fermi velocity", "method": {"name": "r²SCAN", "program": "The DFT code and BoltzTraP2 26.3.1", "known_error": "In our tests on 28 metals, its plasma frequencies missed the measured ones by 13% in the median and were mostly too high, most of all in the magnets Fe and FeSn, at 1.7 and 2.6 times the measured."}, "notes": ["BoltzTraP2 interpolated the bands from 1087 irreducible k-points. The sums over the Fermi surface are at 300 K, without spin–orbit coupling. The plasma frequency is Drude's, unscreened. All electrons are taken to have one mean free path λ, which isn't calculated. Correlations that make electrons heavier are left out."], "structure": {"cell": {"a": 10.485}, "sites": [["Ca", "24g", 0, 0.1823, 0.2912], ["Ag", "12e", 0.1296, 0, 0.5], ["Sn", "2a", 0, 0, 0]], "relaxed_in": "r²SCAN", "starting_structure": "a calculated one from the Alexandria database"}, "values": {"plasma_frequency_eV": 1.74, "rms_fermi_velocity_1e5_m_per_s": 2.17, "resistivity_times_mean_free_path_1e-16_ohm_m2": 40.1}, "ground_state": {"method": "r²SCAN", "program": "dft", "energy_above_hull_meV_per_atom": 55, "magnetic_order": "none"}, "notes_on_the_results": {"notes": ["On their own k-mesh, these sums have 0.74 states per eV and atom at the Fermi level."]}, "run_times": {"this_property": ["r²SCAN single point with band energies, 10 runs (19 atoms, 5×5×5 k-mesh): from 14 s (bands at 11 k-points) to 2.3 min (bands at 320 k-points) on 16 vCPUs (Intel Xeon), summing to 13 min.", "BoltzTraP2, band interpolation and Boltzmann transport, 5 runs (19 atoms): from 3 s (11 bands, 159 irreducible k-points) to 15 s (11 bands, 1,087 irreducible k-points) on 4 vCPUs (Intel Xeon), summing to 31 s.", "Together these used 3.4 vCPU-hours."]}}